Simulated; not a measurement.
{"formula": "C14H17N3O5", "space_group": "P-1", "property": "refractive index and optical absorption", "method": {"name": "r²SCAN+rVV10 by independent particles, moved to HSE06's gap, without excitons, local fields, phonons or spin–orbit coupling", "program": "dft", "known_error": "In our tests on three crystals of molecules or rare-gas atoms the refractive index was 6 to 9% too high, partly because their relaxed cells are denser than the measured ones."}, "notes": ["Local fields, which are strong in a molecule or a molecular ion, would lower the index most along its bonds, and can halve the birefringence, though they hardly changed a carbonate's.", "The onsets rest on HSE06's gap, which is too narrow in such crystals, and leave out excitons, which lower a real edge and so take back much of that error, or reverse it. In our two tests, that gap lay 0.3 and 0.4 eV above the measured edge of absorption.", "Coordinates of k are in the reciprocal axes of the conventional cell.", "The remaining notes are on the crystal's structure and ground state.", "In a crystal of molecules, the gap in r²SCAN+rVV10 was typically 35 to 45% narrower than by G₀W₀ in our tests."], "structure": {"cell": {"a": 6.943, "b": 9.333, "c": 10.604, "alpha": 93.57, "beta": 96.92, "gamma": 94.25}, "sites": [["C", "2i", 0.0428, 0.231, 0.4308], ["C", "2i", 0.0468, 0.7995, 0.9943], ["C", "2i", 0.0456, 0.9924, 0.6947], ["C", "2i", 0.0888, 0.0925, 0.3889], ["C", "2i", 0.0812, 0.2795, 0.101], ["C", "2i", 0.1315, 0.5458, 0.8842], ["C", "2i", 0.1659, 0.4035, 0.8222], ["C", "2i", 0.1324, 0.7228, 0.6141], ["C", "2i", 0.224, 0.7469, 0.0339], ["C", "2i", 0.2262, 0.9423, 0.7389], ["C", "2i", 0.2817, 0.0398, 0.4326], ["C", "2i", 0.2682, 0.6166, 0.9786], ["C", "2i", 0.2773, 0.2269, 0.1458], ["C", "2i", 0.4519, 0.6261, 0.3902], ["H", "2i", 0.0179, 0.1008, 0.7261], ["H", "2i", 0.0064, 0.8997, 0.0362], ["H", "2i", 0.075, 0.5882, 0.2961], ["H", "2i", 0.144, 0.3008, 0.4969], ["H", "2i", 0.1771, 0.6181, 0.5857], ["H", "2i", 0.2723, 0.9225, 0.431], ["H", "2i", 0.3383, 0.0855, 0.5282], ["H", "2i", 0.2969, 0.4509, 0.3141], ["H", "2i", 0.3255, 0.8061, 0.1079], ["H", "2i", 0.3323, 0.1191, 0.8519], ["H", "2i", 0.3861, 0.0729, 0.3684], ["H", "2i", 0.4041, 0.5722, 0.0088], ["H", "2i", 0.3968, 0.7674, 0.7294], ["H", "2i", 0.4637, 0.6858, 0.4831], ["H", "2i", 0.4207, 0.4359, 0.6113], ["H", "2i", 0.4843, 0.9738, 0.8565], ["H", "2i", 0.4541, 0.7022, 0.3156], ["O", "2i", 0.0376, 0.3513, 0.7246], ["O", "2i", 0.278, 0.5329, 0.3736], ["O", "2i", 0.3039, 0.3368, 0.859], ["O", "2i", 0.3148, 0.1102, 0.0938], ["O", "2i", 0.388, 0.3039, 0.2322], ["N", "2i", 0.0381, 0.4034, 0.1552], ["N", "2i", 0.2628, 0.8072, 0.6974], ["N", "2i", 0.3636, 0.0214, 0.8164]], "relaxed_in": "r²SCAN+rVV10", "starting_structure": "a measured one from the Crystallography Open Database"}, "values": {"refractive_index_at_long_wavelengths": 1.74, "electronic_permittivity": 3.03, "refractive_index_at_589_nm": 1.78, "refractive_index_at_589_nm_by_polarisation": {"at 35° from c": 1.5, "at 32° from b": 1.9, "at 48° from a": 1.92}, "birefringence_at_long_wavelengths": 0.374, "birefringence_at_589_nm": 0.413, "abbe_number": 22, "onset_of_direct_absorption_at_1_per_μm_eV": 3.93, "onset_above_band_gap_eV": 0.08, "onset_of_direct_absorption_at_10_per_μm_eV": 4.29, "direct_absorption_at_589_nm_per_μm": 0, "efficiency_of_an_ideal_solar_cell_0.5_μm_thick_by_direct_absorption_percent": 0.1}, "ground_state": {"method": "r²SCAN+rVV10", "program": "dft", "energy_above_hull_meV_per_atom": 168, "magnetic_order": "none"}, "notes_on_the_results": {"notes": ["Every transition is moved up by 0.87 eV, which makes the least direct gap 3.87 eV, as in HSE06. The band gap in HSE06 is 3.85 eV, and without phonons nothing is absorbed between the two.", "The transition across r²SCAN+rVV10's least direct gap, at the zone-boundary point k = (0.5, 0, 0), is forbidden or nearly so: its Kane energy 2|p|²/m is under 0.01 eV. The first transition at that point whose mean Kane energy is 1 eV or more lies 1.30 eV higher.", "Some polarisation reaches 1 per μm at 3.91 eV, and at 4.53 eV all of them do, a spread of 0.62 eV. The first polarisation lies at 32° from b and the last at 37° from a, 83° apart. In between, the strongest absorption falls back to 1.1 per μm, at 4.00 eV.", "Up to 11 eV, the mean ε₂, smoothed by 0.1 eV, has 7 peaks, of which the lowest in energy and the most prominent are 1.4 at 4.6 eV, 4.1 at 5.7 eV, 1.4 at 7.5 eV and 1.4 at 8.6 eV.", "The remaining notes are on the crystal's structure and ground state.", "Its volume ends 10% smaller than in the measured structure from which it began. The calculation leaves out thermal and zero-point expansion."]}, "run_times": {"this_property": ["HSE06 single point with band energies (78 atoms, 18 k-points, bands at 7 k-points): 69 s on 32 vCPUs (Intel Xeon).", "r²SCAN+rVV10 single point with independent-particle optics (78 atoms, 32 k-points, 292 bands, k·p interpolation between the k-points): 90 s on 16 vCPUs (Intel Xeon).", "r²SCAN+rVV10 single point with independent-particle optics (78 atoms, 32 k-points, 1 k-point for the optics, 105 empty bands): 59 s on 16 vCPUs (Intel Xeon).", "Together these used 77 vCPU-minutes."]}}